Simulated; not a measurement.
{"formula": "NaTlTiO3", "space_group": "C2/c", "property": "refractive index and optical absorption", "method": {"name": "r²SCAN by independent particles, moved to HSE06's gap, without excitons, local fields, phonons or spin–orbit coupling", "program": "dft", "known_error": "In our tests on 54 crystals with direct gaps over 1.2 eV, it missed the refractive index measured below the gap by 3% on average, while Abbe numbers were about a quarter too high, and absorption near the edge was often only half the measured."}, "notes": ["If p, d or f levels of Tl form a band edge, spin–orbit coupling mixes them, which can brighten a weak or forbidden transition, though not one that parity forbids, and can shrink the spread between polarisations.", "The onsets share the error of HSE06's gap. In our tests on 25 oxides of early transition metals to which it gave 2 to 4 eV, HSE06 missed the measured gap, mostly an edge of absorption, by 0.4 eV on average, and was usually too wide.", "Coordinates of k are in the reciprocal axes of the conventional cell.", "The remaining notes are on the crystal's structure and ground state.", "In a wide-gap oxide of Ti, V, Nb, Ta, Mo or W, the gap in r²SCAN is typically 0 to 15% below the measured edge of absorption, by our tests.", "With spin–orbit coupling a gap in r²SCAN is usually too narrow, so it needn't be nearer the real one than the gap without."], "caution": "Some of these results are doubtful; see the notes after them.", "structure": {"cell": {"a": 5.847, "b": 11.033, "c": 5.493, "beta": 92.78}, "sites": [["Na", "4e", 0, 0.0759, 0.25], ["Tl", "4e", 0, 0.7609, 0.25], ["Ti", "4e", 0, 0.4481, 0.25], ["O", "4e", 0, 0.287, 0.25], ["O", "8f", 0.2139, 0.4906, 0.9979]], "relaxed_in": "r²SCAN", "starting_structure": "a calculated one, made by putting other elements into a structure from the Materials Project or the Crystallography Open Database and relaxing it with the learned potential PET-OMat"}, "values": {"refractive_index_at_long_wavelengths": 2.16, "electronic_permittivity": 4.68, "refractive_index_at_589_nm": 2.25, "refractive_index_at_589_nm_by_polarisation": {"along a": 2.18, "along b": 2.26, "perpendicular to the ab plane": 2.3}, "birefringence_at_long_wavelengths": 0.099, "birefringence_at_589_nm": 0.111, "abbe_number": 19, "onset_of_direct_absorption_at_1_per_μm_eV": 4.06, "onset_above_band_gap_eV": 0.21, "onset_of_direct_absorption_at_10_per_μm_eV": 4.3, "direct_absorption_at_589_nm_per_μm": 0, "efficiency_of_an_ideal_solar_cell_0.5_μm_thick_by_direct_absorption_percent": 0.0}, "ground_state": {"method": "r²SCAN", "program": "dft", "energy_above_hull_meV_per_atom": 19, "magnetic_order": "none"}, "notes_on_the_results": {"notes": ["Every transition is moved up by 0.59 eV, which makes the least direct gap 4.04 eV, as in HSE06. The band gap in HSE06 is 3.86 eV, and without phonons nothing is absorbed between the two.", "The transition across r²SCAN's least direct gap, at a point near k = (0.51, 0.48, −0.45), is weak: its Kane energy 2|p|²/m is 0.57 eV, as a mean over polarisations. The first transition at that point whose mean Kane energy is 1 eV or more lies 0.05 eV higher.", "Some polarisation reaches 1 per μm at 4.04 eV, and at 4.24 eV all of them do, a spread of 0.20 eV. The first polarisation lies at 43° from c and the last along b, 90° apart.", "Up to 11 eV, the mean ε₂, smoothed by 0.1 eV, has peaks of 8.2 at 6.2 eV and 6.8 at 7.5 eV.", "Spin–orbit coupling, which is left out, narrows the least direct gap by 0.29 eV, and may move the onsets by as much."]}, "run_times": {"this_property": ["HSE06 single point with band energies (12 atoms, 32 k-points, bands at 5 k-points): 22 s on 16 vCPUs (Intel Xeon Platinum 8259CL).", "r²SCAN single point with independent-particle optics (12 atoms, 90 k-points, 100 bands, k·p interpolation between the k-points): 65 s on 4 vCPUs (Intel Xeon).", "r²SCAN single point with independent-particle optics (12 atoms, 90 k-points, 1 k-point for the optics, 30 empty bands): 23 s on 4 vCPUs (Intel Xeon).", "Together these used 12 vCPU-minutes."]}}